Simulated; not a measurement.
{"formula": "Y5RuAu2", "space_group": "Pbam", "property": "Mössbauer parameters", "of": {"nucleus": "99Ru"}, "method": {"name": "r²SCAN", "program": "dft", "known_error": "In our tests its isomer shifts missed 11 measured ones by 0.06 mm/s on average, of a range of 1.9."}, "notes": ["The parameters are for atoms at rest. Velocities are for the γ ray of 89.4 keV. The coupling is eQVzz, for the excited level's tabulated quadrupole moment Q of +231 mb (Stone, IAEA, INDC(NDS)-0833, 2021).", "The isomer shift is against Ru metal, from the density at the nucleus by a straight line that is fitted to the measured shifts of 11 sites. Four of those are complex ions, which we calculated in salts of our own choice. We haven't compared this nucleus's calculated couplings with measured ones.", "Spin–orbit coupling is left out, which can move the gradients at and beside Au. In our tests it moved some heavy elements' by next to nothing, and Bi's in Bi₂Se₃ by over half.", "Where the asymmetry is near 1, the signs and Vzz's axis say little."], "values": {"sites": {"Ru": {"isomer_shift_mm_per_s": 0.29, "quadrupole_coupling_mm_per_s": -1.11, "Vzz_1e21_V_per_m2": -14.3, "asymmetry": 0.87, "Vzz_axis": "at 84° to its shortest bond (to Y)"}}}, "structure": {"cell": {"a": 7.374, "b": 11.691, "c": 4.664}, "sites": [["Y", "2a", 0, 0, 0], ["Y", "4g", 0.1533, 0.2971, 0], ["Y", "4h", 0.1798, 0.5853, 0.5], ["Ru", "2c", 0, 0.5, 0], ["Au", "4h", 0.0656, 0.8373, 0.5]], "relaxed_in": "r²SCAN", "starting_structure": "a calculated one from the Alexandria database"}, "ground_state": {"method": "r²SCAN", "program": "dft", "energy_above_hull_meV_per_atom": 10, "magnetic_order": "none"}, "notes_on_the_results": {"notes": ["By Löwdin's projections, Ru's d orbitals hold 7.64 electrons, and dxy + dx²−y² − (dxz + dyz)/2 − dz² is +0.01, with z along the axis of Vzz. These counts move charge from anions to cations, so they compare only between sites with like neighbours, and to about 0.03 electron. A positive imbalance makes Vzz more positive, but uneven p orbitals, which aren't counted, often outweigh it."]}, "run_times": {"this_property": ["r²SCAN single point with electric field gradients, 2 runs (16 atoms): 19 s (240 k-points) and 25 s (462 k-points) on 16 vCPUs.", "r²SCAN single point (16 atoms, 240 k-points): 24 s on 16 vCPUs (AMD EPYC).", "Together these used 18 vCPU-minutes."]}}